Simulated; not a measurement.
{"formula": "In2GaAlTe4", "space_group": "C2", "property": "Seebeck coefficient against doping and temperature", "of": {"carriers": "holes"}, "method": {"name": "Boltzmann equation at a constant relaxation time, on r²SCAN's bands with spin–orbit coupling and without rVV10", "program": "The DFT code and BoltzTraP2 26.3.1", "known_error": "In our tests on 18 doped crystals with gaps under 1 eV in r²SCAN, it missed 76 measured coefficients by 24 μV/K in the median, and nine in ten by under 100."}, "notes": ["BoltzTraP2 interpolated the bands from 825 k-points that symmetry leaves distinct, and misses further points near the edges by about 2 meV.", "The undoped values hang on the gap, and the coefficient above all on the assumption that electrons and holes have the same relaxation time. At 300 K they hold only for a perfect crystal, since a real one's defects can outnumber so few carriers.", "Each mass is that of one parabolic band with as many holes and the same conductivity or Seebeck coefficient. Those are of the holes alone, and count the undoped crystal's own among them.", "The values without an axis are for grains of all orientations side by side. In so low a symmetry the axes are the conductivity's principal ones, which are found anew at each doping and temperature.", "While one sign of carrier conducts, the coefficient depends on how the relaxation time changes with energy, and not on its length. The second set of values has scattering in proportion to the density of states, which in doped crystals missed measurements by more, nearly always falling short, and sometimes had the wrong sign.", "The highest power factor is sought among the dopings of 10¹⁷ to 10²¹ per cm³ that give the coefficient the carriers' own sign, and leave the Fermi level within 0.5 eV of the gap.", "Doping only moves the Fermi level in the static crystal's bands, which is crude at 10²¹ per cm³. Phonon drag and polarons are left out, and whether the crystal can be so doped or so heated isn't calculated.", "The remaining notes are on the crystal's structure and ground state.", "Without spin–orbit coupling, a narrow gap in r²SCAN+rVV10 of a compound of Sb, Te, Hg or Tl can be too wide as well as too narrow."], "caution": "Some of these results are doubtful; see the notes after them.", "structure": {"cell": {"a": 8.89, "b": 10.439, "c": 7.126, "beta": 128.2}, "sites": [["In", "2a", 0, 0, 0], ["In", "2b", 0, 0.2508, 0.5], ["Ga", "2a", 0, 0.4194, 0], ["Al", "2b", 0, 0.6703, 0.5], ["Te", "4c", 0.2071, 0.5295, 0.429], ["Te", "4c", 0.2175, 0.7795, 0.9253]], "relaxed_in": "r²SCAN+rVV10", "starting_structure": "a calculated one from the Alexandria database"}, "values": {"net_doping_per_cm3": [1e+18, 1e+19, 1e+20, 1e+21], "seebeck_coefficient_microvolt_per_K": {"300 K": [555, 359, 177, 47], "600 K": [-67, 394, 254, 91], "900 K": [-160, -37, 271, 128]}, "seebeck_coefficient_with_scattering_by_density_of_states_microvolt_per_K": {"300 K": [472, 282, 131, 29], "600 K": [-34, 351, 212, 55], "900 K": [-123, -13, 230, 81]}, "seebeck_coefficient_by_axis_microvolt_per_K": {"best conducting": {"300 K": [550, 353, 169, 49], "600 K": [-398, 434, 249, 95], "900 K": [-365, -303, 298, 130]}, "second": {"300 K": [534, 339, 198, 42], "600 K": [450, 427, 265, 83], "900 K": [334, 366, 294, 119]}, "third": {"300 K": [588, 391, 165, 51], "600 K": [369, 304, 247, 97], "900 K": [255, 317, 209, 136]}}, "conductivity_over_relaxation_time_1e18_per_ohm_m_s": {"300 K": [0.039, 0.38, 3.7, 33], "600 K": [0.15, 0.38, 3.5, 33], "900 K": [1.4, 1.3, 3.5, 32]}, "conductivity_over_relaxation_time_by_axis_1e18_per_ohm_m_s": {"best conducting": {"300 K": [0.05, 0.5, 4.7, 38], "600 K": [0.27, 0.45, 4.2, 38], "900 K": [2.9, 2.3, 4.1, 38]}, "second": {"300 K": [0.035, 0.35, 3.3, 36], "600 K": [0.1, 0.35, 3.5, 34], "900 K": [0.66, 0.85, 3.5, 32]}, "third": {"300 K": [0.031, 0.31, 3.0, 25], "600 K": [0.086, 0.33, 2.7, 25], "900 K": [0.62, 0.76, 3.0, 25]}}, "undoped_seebeck_coefficient_microvolt_per_K": {"300 K": -357, "600 K": -236, "900 K": -173}, "undoped_seebeck_coefficient_with_scattering_by_density_of_states_microvolt_per_K": {"300 K": -417, "600 K": -182, "900 K": -135}, "undoped_seebeck_coefficient_by_axis_microvolt_per_K": {"best conducting": {"300 K": -726, "600 K": -484, "900 K": -370}, "second": {"300 K": 532, "600 K": 381, "900 K": 329}, "third": {"300 K": 165, "600 K": 249, "900 K": 246}}, "undoped_conductivity_over_relaxation_time_1e18_per_ohm_m_s": {"300 K": 0.00051, "600 K": 0.16, "900 K": 1.4}, "undoped_conductivity_over_relaxation_time_by_axis_1e18_per_ohm_m_s": {"best conducting": {"300 K": 0.001, "600 K": 0.34, "900 K": 2.9}, "second": {"300 K": 0.00028, "600 K": 0.079, "900 K": 0.65}, "third": {"300 K": 0.00023, "600 K": 0.073, "900 K": 0.6}}, "undoped_carriers_of_each_sign_per_cm3": {"300 K": 4100000000000000.0, "600 K": 1.5e+18, "900 K": 1.3e+19}, "fermi_level_below_the_valence_band_top_eV": {"300 K": [-0.09, -0.03, 0.04, 0.22], "600 K": [-0.22, -0.13, 0.0, 0.21], "900 K": [-0.23, -0.2, -0.07, 0.19]}, "conductivity_mass_in_electron_masses": {"300 K": [0.73, 0.73, 0.77, 0.86], "600 K": [0.8, 0.8, 0.81, 0.86], "900 K": [0.83, 0.83, 0.84, 0.89]}, "seebeck_mass_in_electron_masses": {"300 K": [1.6, 1.6, 1.7, 1.6], "600 K": [1.6, 1.6, 1.6, 1.6], "900 K": [1.6, 1.6, 1.6, 1.6]}, "highest_power_factor_over_relaxation_time_1e10_W_per_m_K2_s": {"300 K": 12, "600 K": 29, "900 K": 52}, "doping_at_that_power_factor_per_cm3": {"300 K": 2e+20, "600 K": 4e+20, "900 K": 9e+20}, "seebeck_coefficient_at_that_power_factor_microvolt_per_K": {"300 K": 147, "600 K": 145, "900 K": 133}, "gap_of_these_bands_eV": 0.46}, "ground_state": {"method": "r²SCAN+rVV10", "program": "dft", "energy_above_hull_meV_per_atom": 118, "magnetic_order": "none"}, "notes_on_the_results": {"notes": ["The undoped crystal's own electrons and holes change the coefficient by 10 μV/K or more up to 10¹⁹ per cm³ at 600 K and up to 10²⁰ at 900 K, and the second set's often at heavier doping and lower temperature too. Those values, of which some even have their sign reversed, hang on the gap, and on giving electrons and holes the same relaxation time. r²SCAN usually makes a gap too narrow. HSE06 gives these bands a gap of 0.70 eV.", "The bands have a gap of 0.46 eV, against a gap of 0.54 eV without spin–orbit coupling.", "Within 0.3 eV of their top, the valence bands have maxima at a point near k = (0.08, 1, 0.19) (2 valleys, in one spin–orbit branch), at a point near k = (0.01, 0.65, −0.01) (2 valleys, in one spin–orbit branch, 0.02 eV lower), at a point near k = (0, 0.64, 0) (2 valleys, in one spin–orbit branch, 0.04 eV lower), at a point near k = (0.03, 1, −0.24) (2 valleys, in one spin–orbit branch, 0.07 eV lower) and further off at other points. Here k is in the reciprocal axes of the conventional cell. Valleys with a barrier of under 15 meV between them count as one. Where the coupling parts the spins, a valley that is named for a point may lie beside it."]}, "run_times": {"this_property": ["r²SCAN single point, 2 runs (8 atoms): 9 s (36 k-points) and 22 s (168 k-points) on 4 vCPUs (AMD EPYC).", "r²SCAN single point with band energies (8 atoms, 90 k-points, bands at 148 k-points): 17 s on 16 vCPUs (AMD EPYC).", "r²SCAN single point with band energies, 2 runs (8 atoms, 90 k-points): 26 s (bands at 52 k-points) and 31 s (bands at 67 k-points) on 4 vCPUs (AMD EPYC).", "r²SCAN+SOC single point with band energies, 4 runs (8 atoms, 72 k-points): from 34 s (bands at 54 k-points) to 2.2 min (bands at 269 k-points) on 16 vCPUs (Intel Xeon), summing to 6.4 min.", "BoltzTraP2, band interpolation and Boltzmann transport (8 atoms, 10 bands, 825 irreducible k-points): 30 s on 4 vCPUs (Intel Xeon).", "BoltzTraP2, band interpolation and search for valleys (8 atoms, 10 bands, 825 irreducible k-points): 27 s on 4 vCPUs (Intel Xeon).", "Together these used 2.0 vCPU-hours."]}}